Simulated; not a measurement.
{"material": "amorphous SiO₂/largely crystalline HfO₂ with an oxide layer of C, at 10.9×10¹⁴ cations/cm²", "family": "thinner and thicker dipole layers between amorphous silica and largely crystalline hafnia", "design": {"dopant": "C", "codopant": null, "share": 50, "cations": 12}, "added_cations_1e14_per_cm2": {"C": 10.88}, "method": "Learned potentials made this structure. NEP89 quenched the two films, and PET-MAD relaxed them, and then, with every mass set to 25 u, melted the middle of the stack at 5000 K, held it at 3200 K for 4.5 ps, cooled it to 1400 K in 9 ps and then to 100 K, and relaxed it. r²SCAN at 500 eV (PAW, Γ point, dipole correction) then relaxed it for up to 12 steps, towards 0.12 eV/Å. Atoms tagged 0 stayed where the potentials put them, and those tagged 2 moved as one body. The undoped stacks' and crystalline oxides' values were calculated beforehand in the DFT code, with the same PAW files. A threshold shift is the vacuum step of a blank, which is the same stack with a layer of HfO₂, less this stack's. In trials with C alone, at eight cations a cell, no chain of bonds joined the silica to the hafnia in 12 of 16 cells. The shift of such a cell is that of two separate faces with the oxide between them, and not of a bonded gate stack. About half of the carbon was free CO₂. The blank's layer has as many cations as this one. What HSE06 adds to the blank is taken from a blank with eight. No cell was tested for whether bonds still join the silica to the hafnia.", "check_against_measurements": "At this dose the method failed its check. With La, Al and Y, mean shifts from the blank were 0.37 V off, where predicting no shift gives 0.29, though the three came out in the measured order. From the stack with no layer, which wasn't the check's zero, they were 0.20 V off. The measured values were interpolated or scaled from other doses, and the other elements and quantities are unchecked at this one. No measured shift was compared for C.", "limits": "There is no silicon channel, gate metal or fixed charge, and the layer was put at the interface by hand. The potentials have no explicit long-range electrostatics. PET-MAD's energies favour large dipoles more than r²SCAN's do, so it probably exaggerates differences between layers. The slab's free faces can set its gap. The melt's height is fixed by an assumed volume for each oxide, which the added thickness mostly repeats.", "note": "This is one small glass. Its step scatters from glass to glass by 0.6 to 1.2 V, depending on the layer, so only the mean of many is a prediction. A state's shares are as the DFT code divides it among the atoms, and another division would give other shares.", "zero_of_the_shifts": "The blank only adds HfO₂ to HfO₂, which should shift nothing, yet its vacuum step lies 0.41 ± 0.05 V from that of the stack with no layer, for an unknown cause. So the zero of these shifts is unsure by about that much, and those from the blank were mostly more negative than the measured ones.", "r2SCAN": {"vacuum_step_hafnia_less_silica_eV": 0.438, "slab_gap_eV": 2.235, "highest_filled_state_shares": {"O": 0.95, "Si": 0.0, "Hf": 0.05, "C": 0.0}, "lowest_empty_state_shares": {"O": 0.94, "Si": 0.0, "Hf": 0.05, "C": 0.01}, "threshold_shift_V": -1.468, "largest_force_left_eV_per_angstrom": 4.215, "dopants": {"C": {"effective_coordination_number": 1.75, "oxygen_bond_angstrom": 1.15, "share_of_its_oxygens_on_Si": 0.0, "share_of_its_oxygens_on_Hf": 0.05}}, "Si_O_Si_bridges": 47, "oxygens_on_one_Si": 2, "O_O_bonds": 3}, "structure_from_the_learned_potentials": {"cell_angstrom": [10.5, 10.5, 33.0], "elements": "O Si O Si O O Si Si O Si O Si O O O O Si O O O O Si Si O O O Si O O O O O Si O O O O Si O O O O Si O O Si Si Si O O O Si O O Si O O O O O O Si Si O O O O O Si Si Si Si O Hf O O Hf O O O Hf Hf O O O Hf O Hf O Hf O O Hf O O O O Hf O O O O O Hf Hf O O Hf Hf O O Hf Hf O Hf O O Hf O O O O O O O O Hf O Hf O Hf O O O O O O Hf O O O Hf Hf Hf C O C C C O O O O O O C O C O O O O O O C O O C C O C O O O C O O O O C", "tags": "001110000111110001010111100110010101011101101011111100110110000000000011112222222112121111212222121111112121222222222121111222211122121211112111111111111111111111111111111111111111", "positions_angstrom": [[10.264, 2.8, 5.758], [2.263, 7.018, 7.303], [3.075, 3.476, 12.939], [7.785, 0.575, 12.372], [3.547, 8.089, 11.113], [3.798, 2.827, 8.548], [10.419, 5.594, 7.798], [8.931, 3.667, 6.267], [3.517, 6.931, 6.3], [5.158, 7.162, 12.518], [5.676, 1.92, 10.057], [4.247, 2.679, 10.087], [4.841, 7.409, 10.905], [5.051, 10.137, 11.162], [2.628, 7.058, 8.883], [5.298, 7.05, 8.124], [6.586, 6.3, 8.716], [9.307, 0.283, 12.933], [7.691, 7.498, 8.781], [6.729, 6.739, 12.578], [1.378, 5.684, 7.12], [0.152, 1.127, 12.449], [5.105, 10.106, 12.782], [8.881, 2.672, 10.181], [0.551, 0.351, 11.094], [4.754, 1.205, 6.606], [3.985, 2.627, 6.943], [7.499, 0.165, 10.8], [1.583, 1.258, 13.206], [5.816, 10.239, 8.577], [1.142, 0.468, 6.389], [4.863, 8.562, 13.313], [9.658, 3.0, 8.829], [4.108, 0.816, 13.278], [2.437, 2.69, 6.395], [2.331, 5.703, 11.222], [10.167, 6.987, 8.575], [7.626, 5.951, 11.471], [4.36, 4.133, 10.802], [6.63, 10.418, 13.286], [7.506, 3.908, 5.481], [1.138, 8.173, 10.808], [6.038, 0.333, 10.084], [3.308, 9.922, 7.699], [10.186, 2.68, 12.324], [5.055, 7.336, 6.536], [0.45, 9.531, 10.203], [9.061, 7.606, 9.587], [6.655, 5.643, 10.201], [7.603, 2.186, 12.429], [9.418, 9.123, 9.928], [3.467, 4.785, 12.004], [1.452, 8.335, 6.795], [1.031, 9.946, 8.795], [2.36, 7.156, 10.469], [3.176, 1.82, 10.988], [5.306, 8.948, 6.313], [4.274, 5.854, 12.96], [8.892, 6.827, 10.993], [5.923, 6.235, 5.671], [10.247, 4.506, 8.981], [1.723, 9.815, 7.374], [6.281, 4.722, 6.242], [6.855, 5.044, 7.732], [4.933, 3.802, 6.314], [8.547, 2.899, 7.65], [9.44, 5.187, 6.577], [0.447, 2.175, 8.244], [0.943, 2.064, 6.674], [4.836, 10.209, 7.271], [2.992, 1.842, 12.619], [8.732, 3.11, 11.742], [4.841, 4.031, 16.153], [4.114, 9.266, 22.212], [0.633, 6.382, 27.456], [0.628, 8.824, 27.517], [9.383, 2.436, 27.094], [2.379, 6.431, 25.497], [4.129, 6.381, 27.454], [2.38, 1.184, 25.513], [2.379, 7.677, 27.086], [4.145, 4.015, 22.224], [9.466, 0.05, 21.903], [9.38, 9.156, 25.704], [0.636, 5.268, 23.829], [5.882, 2.436, 27.095], [4.111, 0.02, 23.85], [5.89, 1.417, 23.361], [2.389, 2.845, 21.824], [2.381, 6.675, 23.34], [5.877, 6.435, 25.496], [0.632, 2.541, 23.637], [0.632, 5.019, 25.979], [2.38, 3.902, 25.698], [7.631, 8.824, 27.519], [0.631, 3.581, 27.513], [7.642, 7.805, 23.542], [9.38, 7.68, 27.087], [7.635, 0.026, 23.797], [4.123, 7.797, 23.629], [7.635, 5.287, 23.843], [2.799, 2.427, 18.574], [4.133, 2.551, 23.641], [9.381, 6.694, 23.334], [4.13, 10.27, 25.995], [0.643, 0.024, 23.881], [9.383, 6.432, 25.5], [0.631, 4.005, 22.226], [7.632, 10.272, 25.997], [5.882, 3.906, 25.7], [7.632, 1.139, 27.472], [2.381, 2.434, 27.095], [0.63, 10.271, 25.996], [9.384, 3.902, 25.696], [7.634, 5.018, 25.976], [0.634, 1.137, 27.472], [4.128, 8.822, 27.515], [9.373, 1.422, 23.357], [4.132, 1.136, 27.47], [5.814, 0.052, 21.907], [4.122, 5.27, 23.836], [9.378, 5.3, 21.892], [7.636, 2.557, 23.659], [5.882, 9.16, 25.708], [7.634, 3.581, 27.51], [5.881, 1.188, 25.513], [5.88, 7.678, 27.086], [5.836, 8.104, 21.813], [0.647, 9.265, 22.289], [9.465, 8.103, 21.807], [4.13, 5.018, 25.978], [2.379, 9.157, 25.704], [5.889, 2.837, 21.854], [9.381, 1.183, 25.514], [0.636, 7.797, 23.689], [7.629, 6.384, 27.45], [2.348, 8.096, 21.828], [2.386, 1.436, 23.353], [2.387, 5.296, 21.88], [0.395, 9.879, 15.552], [4.13, 3.579, 27.511], [7.623, 4.011, 22.242], [7.646, 9.271, 22.068], [5.888, 6.703, 23.331], [7.762, 3.693, 19.782], [7.961, 3.299, 18.753], [0.552, 4.276, 19.733], [2.877, 7.558, 15.221], [0.173, 5.77, 14.597], [7.562, 8.91, 19.867], [7.62, 5.533, 16.683], [5.487, 1.496, 17.948], [5.881, 5.296, 21.903], [2.544, 4.225, 15.916], [2.356, 0.057, 21.894], [3.483, 3.127, 19.175], [7.32, 1.324, 16.538], [10.157, 2.355, 16.451], [1.158, 7.73, 18.264], [2.131, 7.787, 14.366], [9.375, 2.841, 21.837], [0.469, 5.32, 13.575], [10.325, 1.713, 17.403], [9.492, 6.992, 18.64], [0.07, 7.363, 18.445], [4.204, 9.17, 18.557], [8.277, 4.607, 12.055], [9.874, 9.46, 15.909], [3.694, 4.133, 16.018], [9.99, 3.006, 15.507], [4.163, 9.258, 19.67], [8.858, 9.042, 16.279], [3.622, 7.307, 16.074], [7.563, 10.191, 19.923], [6.403, 1.404, 17.239], [0.494, 4.484, 18.637], [10.387, 6.236, 15.623], [6.2, 6.403, 18.297], [4.157, 3.877, 19.766], [6.91, 5.982, 17.481]]}, "structure_after_r2SCAN": {"cell_angstrom": [10.5, 10.5, 33.0], "elements": "O Si O Si O O Si Si O Si O Si O O O O Si O O O O Si Si O O O Si O O O O O Si O O O O Si O O O O Si O O Si Si Si O O O Si O O Si O O O O O O Si Si O O O O O Si Si Si Si O Hf O O Hf O O O Hf Hf O O O Hf O Hf O Hf O O Hf O O O O Hf O O O O O Hf Hf O O Hf Hf O O Hf Hf O Hf O O Hf O O O O O O O O Hf O Hf O Hf O O O O O O Hf O O O Hf Hf Hf C O C C C O O O O O O C O C O O O O O O C O O C C O C O O O C O O O O C", "tags": "001110000111110001010111100110010101011101101011111100110110000000000011112222222112121111212222121111112121222222222121111222211122121211112111111111111111111111111111111111111111", "positions_angstrom": [[10.264, 2.8, 5.758], [2.263, 7.018, 7.303], [3.054, 3.47, 12.942], [7.786, 0.561, 12.363], [3.558, 8.082, 11.094], [3.798, 2.827, 8.548], [10.419, 5.594, 7.798], [8.931, 3.667, 6.267], [3.517, 6.931, 6.3], [5.16, 7.136, 12.544], [5.666, 1.915, 10.074], [4.239, 2.677, 10.09], [4.823, 7.371, 10.925], [5.058, 10.117, 11.158], [2.628, 7.058, 8.883], [5.298, 7.05, 8.124], [6.586, 6.3, 8.716], [9.304, 0.266, 12.916], [7.691, 7.498, 8.781], [6.726, 6.714, 12.584], [1.378, 5.684, 7.12], [0.151, 1.112, 12.456], [5.105, 10.09, 12.775], [8.904, 2.655, 10.187], [0.559, 0.346, 11.098], [4.754, 1.205, 6.606], [3.985, 2.627, 6.943], [7.497, 0.157, 10.792], [1.586, 1.245, 13.204], [5.816, 10.239, 8.577], [1.142, 0.468, 6.389], [4.848, 8.548, 13.308], [9.658, 3.0, 8.829], [4.112, 0.805, 13.268], [2.437, 2.69, 6.395], [2.321, 5.706, 11.242], [10.167, 6.987, 8.575], [7.627, 5.94, 11.472], [4.353, 4.13, 10.811], [6.633, 10.393, 13.275], [7.506, 3.908, 5.481], [1.145, 8.174, 10.815], [6.036, 0.33, 10.082], [3.308, 9.922, 7.699], [10.183, 2.667, 12.348], [5.055, 7.336, 6.536], [0.456, 9.529, 10.204], [9.063, 7.608, 9.586], [6.656, 5.642, 10.199], [7.606, 2.17, 12.43], [9.424, 9.121, 9.932], [3.458, 4.779, 12.01], [1.452, 8.335, 6.795], [1.031, 9.946, 8.795], [2.354, 7.151, 10.469], [3.166, 1.821, 10.99], [5.306, 8.948, 6.313], [4.254, 5.844, 12.981], [8.88, 6.833, 10.991], [5.923, 6.235, 5.671], [10.247, 4.506, 8.981], [1.723, 9.815, 7.374], [6.281, 4.722, 6.242], [6.855, 5.044, 7.732], [4.933, 3.802, 6.314], [8.547, 2.899, 7.65], [9.44, 5.187, 6.577], [0.447, 2.175, 8.244], [0.943, 2.064, 6.674], [4.836, 10.209, 7.271], [2.99, 1.834, 12.621], [8.736, 3.095, 11.746], [4.654, 4.286, 15.872], [4.217, 9.662, 22.1], [0.807, 6.83, 27.34], [0.802, 9.271, 27.402], [9.557, 2.884, 26.979], [2.553, 6.879, 25.381], [4.302, 6.828, 27.338], [2.554, 1.631, 25.397], [2.553, 8.125, 26.97], [4.314, 4.491, 22.112], [9.667, 0.49, 21.792], [9.553, 9.604, 25.588], [0.81, 5.72, 23.706], [6.056, 2.883, 26.979], [4.33, 0.486, 23.681], [6.051, 1.954, 23.28], [2.569, 3.272, 21.701], [2.54, 7.105, 23.237], [6.05, 6.883, 25.381], [0.807, 2.985, 23.518], [0.806, 5.466, 25.863], [2.554, 4.349, 25.582], [7.805, 9.272, 27.403], [0.804, 4.028, 27.398], [7.857, 8.239, 23.476], [9.554, 8.127, 26.972], [7.722, 0.498, 23.601], [4.258, 8.24, 23.528], [7.818, 5.743, 23.717], [2.872, 2.493, 18.734], [4.301, 3.036, 23.545], [9.568, 7.122, 23.229], [4.304, 10.718, 25.879], [0.831, 0.478, 23.754], [9.557, 6.879, 25.384], [0.812, 4.44, 22.114], [7.805, 10.719, 25.882], [6.056, 4.354, 25.584], [7.805, 1.586, 27.356], [2.555, 2.881, 26.98], [0.804, 10.718, 25.88], [9.558, 4.349, 25.58], [7.808, 5.466, 25.861], [0.808, 1.584, 27.356], [4.302, 9.27, 27.4], [9.553, 1.884, 23.234], [4.305, 1.584, 27.355], [5.702, 0.73, 21.61], [4.297, 5.733, 23.714], [9.569, 5.748, 21.754], [7.819, 3.03, 23.557], [6.055, 9.608, 25.592], [7.808, 4.028, 27.394], [6.055, 1.635, 25.397], [6.053, 8.126, 26.97], [6.035, 8.687, 21.815], [0.819, 9.718, 22.17], [9.615, 8.525, 21.647], [4.304, 5.465, 25.863], [2.553, 9.604, 25.589], [6.079, 3.339, 21.751], [9.555, 1.63, 25.398], [0.802, 8.258, 23.548], [7.802, 6.831, 27.334], [2.521, 8.511, 21.686], [2.563, 1.877, 23.24], [2.559, 5.734, 21.759], [-0.176, 10.399, 15.906], [4.304, 4.027, 27.396], [7.814, 4.483, 22.126], [7.929, 9.681, 21.99], [6.063, 7.18, 23.243], [7.602, 4.37, 19.603], [7.602, 4.145, 18.532], [0.727, 4.893, 19.647], [2.561, 8.215, 15.038], [-0.158, 6.344, 14.886], [7.308, 10.109, 19.99], [7.03, 6.573, 15.876], [5.608, 1.769, 17.569], [6.049, 5.808, 21.778], [2.401, 4.854, 15.807], [2.508, 0.487, 21.772], [3.551, 3.287, 19.219], [7.492, 1.692, 16.229], [10.137, 2.842, 16.746], [-0.056, 8.696, 18.946], [1.842, 8.549, 14.189], [9.544, 3.288, 21.71], [-0.044, 5.894, 13.826], [10.169, 2.378, 17.808], [8.592, 7.271, 19.128], [-0.989, 7.994, 19.065], [4.12, 9.66, 18.449], [8.281, 4.592, 12.037], [9.346, 9.897, 16.278], [3.528, 4.571, 15.83], [10.102, 3.323, 15.691], [4.204, 9.656, 19.568], [8.367, 9.397, 16.65], [3.276, 7.866, 15.883], [7.064, 11.248, 20.62], [6.551, 1.722, 16.906], [0.651, 5.221, 18.576], [10.247, 6.811, 15.946], [5.635, 6.845, 17.748], [4.26, 4.123, 19.631], [6.335, 6.717, 16.815]]}, "run_times": ["melt and quench of 2 cells with the learned potential PET-MAD, 64 runs (180 atoms): 2,877 to 6,051 s each on 4 vCPUs (AMD EPYC, Intel Xeon).", "r²SCAN relaxation, 117 runs (180 atoms): 285 to 1,718 s each on 16 vCPUs (AMD EPYC, Intel Xeon).", "HSE06 single point, 3 runs (180 atoms): 545 to 676 s each on 16 vCPUs (AMD EPYC).", "r²SCAN relaxation, 4 runs (180 atoms): 902 to 1,943 s each on 16 vCPUs (AMD EPYC, Intel Xeon)."]}